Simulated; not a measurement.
{"formula": "GdFeSi", "space_group": "P4/nmm", "property": "Mössbauer parameters", "of": {"nucleus": "155Gd"}, "method": {"name": "r²SCAN", "program": "dft", "known_error": "In our tests its isomer shifts missed 17 measured ones by 0.02 mm/s on average, of a range of 0.7."}, "notes": ["The parameters are for atoms at rest. Velocities are for the γ ray of 86.5 keV. The coupling is eQVzz, for the ground level's tabulated quadrupole moment Q of +1270 mb (Stone, IAEA, INDC(NDS)-0833, 2021).", "The isomer shift is against a source in SmPd₃, from the density at the nucleus by a straight line that is fitted to the measured shifts of 17 sites. Thirteen of those sites are in closely related silicides, and none is in an oxide. In our tests on three metals, Vzz was 0.4 to 1.6 times the measured one.", "Spin–orbit coupling is left out, which can move the gradients at and beside Gd. In our tests it moved some heavy elements' by next to nothing, and Bi's in Bi₂Se₃ by over half.", "The gradients are those of the magnetic state, whose order, uneven filling of the orbitals or slight distortion can give a site a gradient or an asymmetry that the structure's symmetry forbids.", "The remaining notes are on the crystal's structure and ground state.", "r²SCAN puts the magnetic metals Cr, Fe and Co too low in energy beside many of their compounds, so one that has been made can seem unstable, most of all where that element is among its competing phases.", "r²SCAN can give a metal moments that are too large, or that the real one lacks, and can choose the wrong order."], "caution": "The crystal's structure or ground state is in some doubt; see the notes after the results.", "values": {"sites": {"Gd": {"isomer_shift_mm_per_s": 0.39, "quadrupole_coupling_mm_per_s": -1.4, "Vzz_1e21_V_per_m2": -3.18, "asymmetry": 0, "Vzz_axis": "along c"}}}, "structure": {"origin_choice": 2, "cell": {"a": 3.863, "c": 7.421}, "sites": [["Gd", "2c", 0.25, 0.25, 0.3432], ["Fe", "2a", 0.75, 0.25, 0], ["Si", "2c", 0.25, 0.25, 0.8016]], "relaxed_in": "r²SCAN", "starting_structure": "a calculated one from the Open Quantum Materials Database"}, "ground_state": {"method": "r²SCAN", "program": "dft", "energy_above_hull_meV_per_atom": 44, "magnetic_order": "ferrimagnetic"}, "notes_on_the_results": {"notes": ["No hyperfine field is given, since in our tests at Eu and Gd its contact part was 3 to 8 times the whole measured field.", "The remaining notes are on the crystal's structure and ground state.", "Against the structure on which the magnetic orders were first compared, the lowest one's relaxation strains the crystal by up to 3.0% and shifts atoms by up to 0.05 Å."]}, "run_times": {"this_property": ["r²SCAN single point with electric field gradients, 2 runs (6 atoms, spin-polarised): 29 s (1,690 k-points) and 50 s (3,584 k-points) on 16 vCPUs (AMD EPYC)."]}}